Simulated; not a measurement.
{"formula": "Cu2Sb", "space_group": "P4/nmm", "property": "relaxed structure and ground state", "method": {"name": "RPBE", "program": "dft", "in_general": "The crystal is relaxed with density functional theory in a plane-wave PAW code, using RPBE, a GGA functional, with spin. DFT starts from a learned potential's guess (PET-MAD or PET-OMat) where that lies near the starting structure, and from the starting structure too where the guess goes far. A few collinear magnetic orders are tried wherever a moment survives, and the relaxation keeps the starting symmetry unless such an order lowers it. All this is at 0 K, for perfectly ordered crystals, without zero-point energy, spin–orbit coupling, a Hubbard U or long-range dispersion forces."}, "structure": {"origin_choice": 2, "cell": {"a": 4.088, "c": 6.182}, "sites": [["Cu", "2a", 0.75, 0.25, 0], ["Cu", "2c", 0.25, 0.25, 0.2651], ["Sb", "2c", 0.25, 0.25, 0.7007]], "relaxed_in": "RPBE", "starting_structure": "a measured one from the Crystallography Open Database", "before_relaxation": {"space_group": "P4/nmm", "origin_choice": 2, "cell": {"a": 4.001, "c": 6.104}, "sites": [["Cu", "2a", 0.75, 0.25, 0], ["Cu", "2c", 0.25, 0.25, 0.27], ["Sb", "2c", 0.25, 0.25, 0.7]]}}, "values": {"volume_Å3_per_atom": 17.22, "density_g_per_cm3": 8.0, "formation_energy_eV_per_atom": 0.025, "band_gap_eV": 0.0, "magnetic_order": "none"}, "measured": ["Measured at an unlisted temperature: a = 4.001 Å and c = 6.104 Å (Zeitschrift für Kristallographie 171, 23, 1985; COD 9008317). The relaxed volume is 5.7% larger. In the measured cell, the relaxed fractional coordinates put every atom within 0.03 Å of its measured place."], "notes_on_the_results": {"notes": ["Relaxed Cu₂Sb: space group P4/nmm, 6 atoms in the primitive cell, 17.22 Å³ per atom, 8.00 g/cm³", "Neighbours: Cu1 has 8 Cu (4 at 2.62 and 4 at 2.89 Å) and 4 Sb at 2.76 Å [cuboctahedron]. Cu2 has 4 Cu at 2.62 Å and 5 Sb (1 at 2.69 and 4 at 2.90 Å). Sb has 9 Cu (1 at 2.69, 4 at 2.76 and 4 at 2.90 Å). The shortest Sb–Sb distance is 3.81 Å.", "Formation energy: 0.025 eV per atom, from fcc Cu (space group Fm-3m) and rhombohedral Sb (space group R-3m).", "Magnetism: no moments. No lower state came from starting with parallel spins.", "Band gap (RPBE): none, so it is a metal. The density of states at the Fermi level, averaged over about 0.1 eV, is 0.32 per eV per atom."]}, "run_times": {"this_calculation": ["RPBE single point, 5 runs (6 atoms): from 4 s (294 k-points, light settings) to 7 s (810 k-points) on 4 vCPUs (AMD EPYC), summing to 27 s.", "RPBE relaxation, 2 runs (6 atoms): 9 s (810 k-points, 4 steps) and 11 s (384 k-points, 6 steps) on 4 vCPUs (AMD EPYC).", "RPBE single point with band energies (6 atoms, 400 k-points, bands at 209 k-points): 8 s on 4 vCPUs (AMD EPYC).", "Together these used 3.7 vCPU-minutes."]}}